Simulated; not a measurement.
{"formula": "La2Ni7Al12", "space_group": "P-6", "property": "optical response and colour of a metal", "method": {"name": "r²SCAN", "program": "dft", "known_error": "In our tests on 21 metals, its reflectance near 633 nm missed the measured one by 4 percentage points in the median, but by 19 to 28 in copper, TiN and AuAl₂, and in an earlier test by 38 in VN."}, "notes": ["The spectrum is that of independent particles, without local fields or spin–orbit coupling. The free electrons' damping isn't calculated, but taken as 0.1 eV. The transitions between bands are smeared by 0.1 eV, and their lifetimes, which would smooth peaks and dips, are left out.", "A reflectance is a flat surface's at normal incidence, and the colour is that of its mirror reflection in daylight. They and ε are means over polarisations. The film is free-standing and has that mean ε, and the sunlight is AM1.5G. The sphere is far smaller than the wavelength, and a value for a range is a mean over photon energy. The dip is the lowest clear local minimum from 390 to 750 nm, and its place is only rough.", "r²SCAN misplaces the f levels of La, so the transitions from or to them are unreliable.", "The lowest plasmon is taken as the first energy at which ε₁ rises through zero with an ε₂ under 2, or under 5 if that zero is sharp. The strongest peak of energy loss can lie far higher. Over 8 eV ε₁ often grazes zero, so the plasmon can be many eV wide, and another zero could have counted. Its energy hasn't been tested against measurement."], "values": {"unscreened_plasma_energy_of_free_electrons_eV": 3.0, "least_unscreened_plasma_energy_over_polarisations_eV": 1.84, "polarisation_of_plasmon_and_onset": "along c", "lowest_plasmon_eV": 15.27, "interband_onset_eV": null, "reflectance_percent": {"450 nm": 55, "550 nm": 50, "633 nm": 51, "650 nm": 51}, "permittivity_at_633_nm": {"ε1": 2.8, "ε2": 20}, "dip_in_reflectance": {"wavelength_nm": 560, "reflectance_percent": 50}, "interband_ε2": {"0.5 eV": 64, "0.75 eV": 53, "1 eV": 36, "1.25 eV": 25, "1.5 eV": 24, "2 eV": 20, "3 eV": 17, "5 eV": 10}, "colour_CIELAB": {"L*": 77, "a*": 1, "b*": -3, "C*": 3}, "sunlight_absorbed_by_an_opaque_piece_percent": 42, "daylight_through_a_10_nm_film_percent": 23, "width_of_hyperbolic_range_eV": 0.0, "absorption_of_a_small_sphere_in_water_um2_per_um3": {"400 to 700 nm": 13, "700 to 1350 nm": 5.6}, "mean_interband_ε2_from_800_to_2500_nm": 38}, "structure": {"cell": {"a": 9.568, "c": 4.065}, "sites": [["La", "1a", 0, 0, 0], ["La", "1d", "1/3", "2/3", 0.5], ["Ni", "1e", "2/3", "1/3", 0], ["Ni", "3j", 0.0136, 0.452, 0], ["Ni", "3k", 0.2538, 0.2459, 0.5], ["Al", "3j", 0.145, 0.7592, 0], ["Al", "3j", 0.383, 0.2102, 0], ["Al", "3k", 0.0171, 0.2792, 0.5], ["Al", "3k", 0.5493, 0.4181, 0.5]], "relaxed_in": "r²SCAN", "starting_structure": "a calculated one from the Alexandria database"}, "ground_state": {"method": "r²SCAN", "program": "dft", "energy_above_hull_meV_per_atom": 70, "magnetic_order": "none"}, "notes_on_the_results": {"notes": ["The free electrons' plasma energy is 3.00 eV (1.8 across c and 4.5 along c). The plasmon is given for light polarised along c, where the crystal conducts best. That polarisation's ε₁ first rises through zero at 1.72 eV, but with an ε₂ of 12 that is too damped to count as a plasmon. The lowest zero that is sharp, or has little loss, is the plasmon at 15.27 eV.", "For light polarised along c, the ε₂ of the transitions between bands is already over 1 at 0.3 eV, the lowest energy that is looked at, so no onset is given. A clear window, in which it stays under 1 just above the plasmon, is looked for only where the plasmon lies under 5 eV.", "At 633 nm, by axis, ε is 2.3 + 24i across c and 4.0 + 14i along c. Depending on the polarisation, it reflects 55% across c and 43% along c, a contrast of 12 points.", "The absorption of a small sphere of it in water has no strong, clear peak between 0.5 and 5 eV, but rises to 52 μm² per μm³ by 5 eV. The sphere's plasmon needs ε₁ near −3.5 and a small ε₂.", "From 0.3 eV, the lowest energy that is looked at, to 1.71 eV, ε₁ is negative for one polarisation and positive for another, and that is the widest of several such stretches. But to count as hyperbolic it has to be larger in size than ε₂ in both, and no such range is 0.05 eV wide. Within that stretch it comes nearest at 0.60 eV, where ε is 21 + 56i across c and −58 + 74i along c."]}, "run_times": {"this_property": ["r²SCAN single point with independent-particle optics (21 atoms, 275 k-points, 252 bands, k·p interpolation between the k-points): 82 s on 16 vCPUs (AMD EPYC)."]}}